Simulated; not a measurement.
{"formula": "SrCuSbS3", "space_group": "P2_1/m", "property": "electronic permittivity and Born charges", "method": {"name": "HSE06 perturbation theory, with the ions held, on the structure from r²SCAN", "program": "dft", "known_error": "In our tests of HSE06 on 19 crystals without moments, the electronic permittivity was typically 2% from the measured one, and at worst 35% too low."}, "notes": ["The indices and the reflectance, at normal incidence, hold well below the gap and above the vibrations, and the polarisability is by Clausius and Mossotti's relation. A single permittivity is a mean over directions, and the single index and the reflectance follow from the mean electronic permittivity. The principal indices are listed lowest first, and the birefringence is their spread.", "Tensors have x along a and y in the plane of a and b, and a Born tensor is that of the atom at its site's listed position, with a row for each direction of the field. An element's sites are numbered in the structure's order.", "The structure's stability wasn't tested in HSE06.", "The values leave out spin–orbit coupling.", "The remaining notes are on the crystal's structure and ground state.", "r²SCAN puts Cu's and Ag's filled d levels too high, so such a compound's gap is typically 0.6 to 1.1 eV too narrow, and can close."], "caution": "Some of these results are doubtful; see the notes after them.", "structure": {"cell": {"a": 8.35, "b": 3.933, "c": 8.609, "beta": 103.45}, "sites": [["Sr", "2e", 0.183, 0.25, 0.2393], ["Cu", "2e", 0.0802, 0.25, 0.5842], ["Sb", "2e", 0.6675, 0.25, 0.1638], ["S", "2e", 0.1089, 0.25, 0.8659], ["S", "2e", 0.5661, 0.25, 0.8347], ["S", "2e", 0.7895, 0.25, 0.4878]], "relaxed_in": "r²SCAN", "starting_structure": "a calculated one from the Alexandria database"}, "values": {"electronic_permittivity": 7.8, "refractive_index": 2.79, "principal_refractive_indices": [2.455, 2.927, 2.965], "birefringence": 0.51, "reflectance_below_the_gap": 0.223, "electronic_polarisability_Å3_per_formula_unit": 22.8, "electronic_permittivity_tensor": [[6.93, 0, 1.22], [0, 8.79, 0], [1.22, 0, 7.66]], "born_charges_e": [{"site": "Sr", "mean": 3.0, "tensor": [[3.3, 0, -0.61], [0, 2.6, 0], [-0.8, 0, 3.1]]}, {"site": "Cu", "mean": 0.65, "tensor": [[0.51, 0, 0.26], [0, 0.9, 0], [0.31, 0, 0.55]]}, {"site": "Sb", "mean": 5.28, "tensor": [[3.82, 0, 2.13], [0, 6.86, 0], [1.81, 0, 5.15]]}, {"site": "S1", "mean": -3.21, "tensor": [[-3.17, 0, -0.33], [0, -4.31, 0], [-0.46, 0, -2.14]]}, {"site": "S2", "mean": -3.24, "tensor": [[-3.07, 0, -0.65], [0, -4.0, 0], [-0.35, 0, -2.65]]}, {"site": "S3", "mean": -2.49, "tensor": [[-1.38, 0, -0.79], [0, -2.06, 0], [-0.5, 0, -4.01]]}]}, "ground_state": {"method": "r²SCAN", "program": "dft", "energy_above_hull_meV_per_atom": 85, "magnetic_order": "none"}, "notes_on_the_results": {"notes": ["Those differ slightly, which adds to the error of any difference between the runs, and can by itself fail a check.", "The field's k-mesh was a little too coarse. So HSE06's response is corrected by two thirds of the change that r²SCAN shows from that mesh to a converged one, since HSE06's electronic permittivity changed by about that share in our tests. Uncorrected, the mean electronic permittivity is 7.68.", "Where the gap without exact exchange is narrow or closed, as it is here, HSE06's electronic permittivity can be far off.", "The remaining notes are on the crystal's structure and ground state.", "Another structure of this formula, one built by analogy with a form of BaCuSbS₃, in space group Pbam, lies 82 meV per atom below the crystal."]}, "run_times": {"this_property": ["HSE06 single point (12 atoms, 36 k-points): 26 s on 16 vCPUs (Intel Xeon).", "HSE06 DFPT permittivity and Born charges with their ground state (12 atoms, 36 k-points): 17 min on 32 vCPUs (Intel Xeon).", "r²SCAN DFPT permittivity and Born charges with their ground state (12 atoms, 36 k-points): 1.8 min on 16 vCPUs (Intel Xeon).", "r²SCAN DFPT permittivity and Born charges with their ground state (12 atoms, 80 k-points, further k-points of its own for the field's response): 1.8 min on 16 vCPUs (Intel Xeon).", "Together these used 10 vCPU-hours."]}}